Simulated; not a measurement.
{"formula": "BaSrAs6", "space_group": "Cm", "property": "Seebeck coefficient against doping and temperature", "of": {"carriers": "holes"}, "method": {"name": "Boltzmann equation at a constant relaxation time, on HSE06's bands with spin–orbit coupling, as our own script fitted them to its levels and r²SCAN's", "program": "The DFT code and BoltzTraP2 26.3.1", "known_error": "In our tests on five undoped semimetals at 300 K, it had the wrong sign in two, and missed the measured coefficients by 8 to 79 μV/K, while it gave another, Fe₂VAl, a false gap of about 1 eV. In later tests with the DFT code on ScAs and WSi₂, whose bands overlap by over 1 eV, it had the right signs, and missed their small coefficients by up to 7 μV/K. Our only test on a doped crystal whose bands overlap by over 0.1 eV in r²SCAN was Cu₃SbSe₄, which is really a semiconductor, and there it missed measured coefficients by up to 370 μV/K."}, "notes": ["BoltzTraP2 interpolated the bands from 724 k-points that symmetry leaves distinct, and misses further points near the edges by about 3 meV.", "Each mass is that of one parabolic band with as many holes and the same conductivity or Seebeck coefficient. Those are of the holes alone, and count the undoped crystal's own among them.", "The values without an axis are for grains of all orientations side by side. In so low a symmetry the axes are the conductivity's principal ones, which are found anew at each doping and temperature.", "While one sign of carrier conducts, the coefficient depends on how the relaxation time changes with energy, and not on its length. The second set of values has scattering in proportion to the density of states, which in doped crystals missed measurements by more, nearly always falling short, and sometimes had the wrong sign.", "The highest power factor is sought among the dopings of 10¹⁷ to 10²¹ per cm³ that give the coefficient the carriers' own sign, and leave the Fermi level within 0.5 eV of the gap.", "Doping only moves the Fermi level in the static crystal's bands, which is crude at 10²¹ per cm³. Phonon drag and polarons are left out, and whether the crystal can be so doped or so heated isn't calculated."], "caution": "Some of these results are doubtful; see the notes after them.", "structure": {"cell": {"a": 9.909, "b": 7.727, "c": 5.959, "beta": 112.95}, "sites": [["Ba", "2a", 0, 0, 0], ["Sr", "2a", 0.3268, 0, 0.6703], ["As", "2a", 0.664, 0, 0.1252], ["As", "2a", 0.6623, 0, 0.5406], ["As", "4b", 0.0244, 0.2366, 0.5279], ["As", "4b", 0.3027, 0.2302, 0.152]], "relaxed_in": "r²SCAN+rVV10", "starting_structure": "a calculated one from the Open Quantum Materials Database"}, "values": {"net_doping_per_cm3": [1e+18, 1e+19, 1e+20, 1e+21], "seebeck_coefficient_microvolt_per_K": {"300 K": [81, 180, 80, null], "600 K": [15, 54, 128, null], "900 K": [-3, 13, 110, null]}, "seebeck_coefficient_with_scattering_by_density_of_states_microvolt_per_K": {"300 K": [62, 55, 40, null], "600 K": [14, 30, 75, null], "900 K": [7, 16, 72, null]}, "seebeck_coefficient_by_axis_microvolt_per_K": {"best conducting": {"300 K": [119, 193, 81, null], "600 K": [63, 96, 132, null], "900 K": [40, 55, 126, null]}, "second": {"300 K": [9, 196, 92, null], "600 K": [-14, 45, 142, null], "900 K": [-9, 16, 128, null]}, "third": {"300 K": [21, 67, 9, null], "600 K": [-144, -146, -25, null], "900 K": [-177, -184, -163, null]}}, "conductivity_over_relaxation_time_1e18_per_ohm_m_s": {"300 K": [0.95, 1.7, 10, null], "600 K": [4.0, 4.2, 9.9, null], "900 K": [8.2, 8.2, 11, null]}, "conductivity_over_relaxation_time_by_axis_1e18_per_ohm_m_s": {"best conducting": {"300 K": [1.8, 3.5, 22, null], "600 K": [7.4, 8.0, 21, null], "900 K": [15, 15, 23, null]}, "second": {"300 K": [0.62, 1.0, 7.4, null], "600 K": [2.9, 3.0, 7.4, null], "900 K": [6.1, 6.1, 8.8, null]}, "third": {"300 K": [0.41, 0.57, 1.4, null], "600 K": [1.7, 1.5, 1.2, null], "900 K": [3.5, 3.3, 2.0, null]}}, "undoped_seebeck_coefficient_microvolt_per_K": {"300 K": 54, "600 K": 11, "900 K": -5}, "undoped_seebeck_coefficient_with_scattering_by_density_of_states_microvolt_per_K": {"300 K": 60, "600 K": 12, "900 K": 6}, "undoped_seebeck_coefficient_by_axis_microvolt_per_K": {"best conducting": {"300 K": 95, "600 K": 59, "900 K": 38}, "second": {"300 K": -36, "600 K": -21, "900 K": -12}, "third": {"300 K": 16, "600 K": -142, "900 K": -176}}, "undoped_conductivity_over_relaxation_time_1e18_per_ohm_m_s": {"300 K": 0.91, "600 K": 4.0, "900 K": 8.2}, "undoped_conductivity_over_relaxation_time_by_axis_1e18_per_ohm_m_s": {"best conducting": {"300 K": 1.7, "600 K": 7.4, "900 K": 15}, "second": {"300 K": 0.62, "600 K": 2.9, "900 K": 6.1}, "third": {"300 K": 0.4, "600 K": 1.7, "900 K": 3.5}}, "undoped_carriers_of_each_sign_per_cm3": {"300 K": 3.6e+18, "600 K": 2e+19, "900 K": 4.5e+19}, "fermi_level_below_the_valence_band_top_eV": {"300 K": [0.0, 0.03, 0.13, null], "600 K": [0.0, 0.01, 0.11, null], "900 K": [0.0, 0.01, 0.09, null]}, "conductivity_mass_in_electron_masses": {"300 K": [0.18, 0.2, 0.27, null], "600 K": [0.26, 0.26, 0.3, null], "900 K": [0.31, 0.31, 0.33, null]}, "seebeck_mass_in_electron_masses": {"300 K": [0.54, 0.58, 0.6, null], "600 K": [0.61, 0.61, 0.62, null], "900 K": [0.6, 0.6, 0.6, null]}, "highest_power_factor_over_relaxation_time_1e10_W_per_m_K2_s": {"300 K": 8.6, "600 K": 17, "900 K": 23}, "doping_at_that_power_factor_per_cm3": {"300 K": 4e+19, "600 K": 2e+20, "900 K": 3e+20}, "seebeck_coefficient_at_that_power_factor_microvolt_per_K": {"300 K": 136, "600 K": 112, "900 K": 104}, "gap_of_these_bands_eV": 0.03}, "ground_state": {"method": "r²SCAN+rVV10", "program": "dft", "energy_above_hull_meV_per_atom": 8, "magnetic_order": "none"}, "notes_on_the_results": {"notes": ["The bands are r²SCAN's, corrected by a fit to HSE06's own levels at 52 k-points. Near the edges the fit misses a point that is left out of it by about 19 meV, on average.", "The bands have a gap of 0.03 eV, against an overlap of 0.20 eV in r²SCAN with spin–orbit coupling. A narrow gap or an overlap can change much with the method, and these results with it. HSE06 was made self-consistent on a thin k-mesh, which can widen a narrow gap by about 0.05 eV.", "Within 0.3 eV of their top, the valence bands have maxima at a point near k = (0.03, 0, −0.4) (2 valleys). Here k is in the reciprocal axes of the conventional cell. Valleys with a barrier of under 15 meV between them count as one.", "If the real crystal has a gap, even HSE06 may leave it too narrow or closed, since the structure was relaxed without one, which can move the bonds that set it.", "The undoped crystal's own electrons and holes change the coefficient by 10 μV/K or more up to 10¹⁹ per cm³ at 300 K, up to 10²⁰ at 600 K and up to 10²⁰ at 900 K, and the second set's often at heavier doping and lower temperature too. Those values, of which some even have their sign reversed, hang on the gap, and on giving electrons and holes the same relaxation time.", "The undoped values hang on the gap, and the coefficient above all on the assumption that electrons and holes have the same relaxation time. At 900 K the two sets disagree even in its sign, so the bands alone don't settle it.", "A null Seebeck coefficient at one doping is where the Fermi level would lie over 0.5 eV beyond the gap, which wasn't calculated."]}, "run_times": {"this_property": ["r²SCAN single point (8 atoms, 48 k-points): 10 s on 4 vCPUs (AMD EPYC).", "r²SCAN single point (8 atoms, 441 k-points): 16 s on 16 vCPUs (AMD EPYC).", "r²SCAN single point with band energies (8 atoms, 245 k-points, bands at 303 k-points): 28 s on 16 vCPUs (AMD EPYC).", "r²SCAN single point with band energies, 2 runs (8 atoms, 245 k-points): 31 s (bands at 32 k-points) and 31 s (bands at 41 k-points) on 4 vCPUs (AMD EPYC).", "r²SCAN+SOC single point with band energies, 11 runs (8 atoms, 288 k-points): from 28 s (bands at 10 k-points) to 80 s (bands at 128 k-points) on 16 vCPUs (AMD EPYC), summing to 10 min.", "Gaussian-process model of a hybrid's correction to the bands, 4 runs: 2 to 3 s each on 4 vCPUs (Intel Xeon), summing to 11 s.", "HSE06+SOC single point with band energies, 3 runs (8 atoms, 3×3×3 k-mesh, light settings): from 81 s (bands at 12 k-points) to 2.7 min (bands at 18 k-points) on 16 vCPUs (AMD EPYC), summing to 6.0 min.", "BoltzTraP2, band interpolation and Boltzmann transport (8 atoms, 8 bands, 724 irreducible k-points): 26 s on 4 vCPUs (Intel Xeon).", "BoltzTraP2, band interpolation and search for valleys (8 atoms, 8 bands, 724 irreducible k-points): 31 s on 4 vCPUs (AMD EPYC).", "Together these used 4.6 vCPU-hours."]}}